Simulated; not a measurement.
{"formula": "CsGdZnPo3", "space_group": "Cmcm", "property": "Mössbauer parameters", "of": {"nucleus": "155Gd"}, "method": {"name": "r²SCAN+rVV10", "program": "dft", "known_error": "In our tests its isomer shifts missed 17 measured ones by 0.02 mm/s on average, of a range of 0.7."}, "notes": ["The parameters are for atoms at rest. Velocities are for the γ ray of 86.5 keV. The coupling is eQVzz, for the ground level's tabulated quadrupole moment Q of +1270 mb (Stone, IAEA, INDC(NDS)-0833, 2021).", "The isomer shift is against a source in SmPd₃, from the density at the nucleus by a straight line that is fitted to the measured shifts of 17 sites. Thirteen of those sites are in closely related silicides, and none is in an oxide. In our tests on three metals, Vzz was 0.4 to 1.6 times the measured one.", "Spin–orbit coupling is left out, which can move the gradients at and beside Gd and Po. In our tests it moved some heavy elements' by next to nothing, and Bi's in Bi₂Se₃ by over half.", "The gradients are those of the magnetic state, whose order, uneven filling of the orbitals or slight distortion can give a site a gradient or an asymmetry that the structure's symmetry forbids.", "The remaining notes are on the crystal's structure and ground state.", "Nearly all the compounds of Po from which the hull is built are copies of like elements' compounds, so a missing competing phase is likelier than usual.", "The ground state's band edges weren't searched for again with spin–orbit coupling, so its gap with that may be too wide. The ground state's two gaps alone don't show whether spin–orbit coupling has inverted the bands.", "Without spin–orbit coupling, the gap in r²SCAN+rVV10 of a compound of Pb, Bi or Po can be far wider than the real one, as it is in PbTe and Bi₂Te₃.", "With spin–orbit coupling a gap in r²SCAN+rVV10 is usually too narrow, unless the bands are inverted, so it needn't be nearer the real one than the gap without.", "r²SCAN+rVV10 can choose the wrong magnetic order, or give one to a crystal that really has none."], "structure": {"cell": {"a": 4.505, "b": 16.981, "c": 11.949}, "sites": [["Cs", "4c", 0, 0.254, 0.25], ["Gd", "4a", 0, 0, 0], ["Zn", "4c", 0, 0.541, 0.25], ["Po", "4c", 0, 0.9393, 0.25], ["Po", "8f", 0, 0.3732, 0.5566]], "relaxed_in": "r²SCAN+rVV10", "starting_structure": "a guess, made by putting other elements into another crystal's structure, with its cell estimated from like compounds, by learned potentials and a fit to DFT's volumes"}, "values": {"sites": {"Gd": {"isomer_shift_mm_per_s": 0.54, "quadrupole_coupling_mm_per_s": 2.1, "Vzz_1e21_V_per_m2": 4.76, "asymmetry": 0.36, "Vzz_axis": "towards a neighbouring Po"}}}, "ground_state": {"method": "r²SCAN+rVV10", "program": "dft", "energy_above_hull_meV_per_atom": 0, "magnetic_order": "antiferromagnetic"}, "notes_on_the_results": {"notes": ["No hyperfine field is given, since in our tests at Eu and Gd its contact part was 3 to 8 times the whole measured field."]}, "run_times": {"this_property": ["r²SCAN+rVV10 single point with electric field gradients (24 atoms, 48 k-points, spin-polarised): 4.1 min on 16 vCPUs (Intel Xeon)."]}}